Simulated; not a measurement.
{"series": "Ions by the loss of Et from GaHₙEt, in the gas", "what_changes": "the number of H ligands, n", "about": "These values are gathered from the members' own records, and the series may have further members that aren't given here. A pair of members is compared in the methods that have both. The methods disagree on it if two put it in opposite orders, each by more than any stated margin, and it's otherwise too close to tell if one is within that margin. Signs are counted likewise. A percentage is null where the mean size is within the margin. Agreement between methods doesn't show that they're right.", "quantities": [{"quantity": "the threshold at 0 K of dissociative attachment, with the electron on what is lost, in eV", "methods_and_checks": ["A threshold is the least energy that an electron has to bring for the parts at rest, with no barrier or resonance calculated, and a negative one means that the step gives out energy. Single points in PySCF, in a triple-zeta basis with diffuse functions (quadruple zeta for CCSD(T)), on ωB97X-D3(BJ) structures, with a shared spin–orbit shift and, unless the value is vertical, zero-point energy. A member may never have been made. Each ion has the lowest form that any start reached. Other isomers weren't searched for, and may lie lower. Thresholds of attachment aren't checked against measurements."], "members": [{"member": "e⁻ + GaEt → Ga + C2H5⁻", "ωB97M-V": 2.64, "PBE0-D3(BJ)": 2.71, "r²SCAN-D4": 2.65, "B2GP-PLYP-D3(BJ)": 2.74, "CCSD(T)": 2.66}, {"member": "e⁻ + GaHEt → GaH + C2H5⁻", "ωB97M-V": 1.46, "PBE0-D3(BJ)": 1.69, "r²SCAN-D4": 1.73, "B2GP-PLYP-D3(BJ)": 1.62, "CCSD(T)": 1.47}, {"member": "e⁻ + GaH2Et → GaH2 + C2H5⁻", "ωB97M-V": 3.24, "PBE0-D3(BJ)": 3.28, "r²SCAN-D4": 3.18, "B2GP-PLYP-D3(BJ)": 3.33, "CCSD(T)": 3.27}], "agreement": {"margin": 0.05, "all methods": {"on_each_member's_sign": {"agree": 3, "disagree": 0}, "on_each_pair's_order": {"agree": 3, "disagree": 0}}, "PBE0-D3(BJ) against ωB97M-V": {"on_each_member's_sign": {"agree": 3, "disagree": 0}, "on_each_pair's_order": {"agree": 3, "disagree": 0}, "mean_difference": 0.113, "mean_absolute_difference_as_percent_of_the_mean_size": 4.6, "mean_absolute_difference_in_changes_between_members_as_percent_of_their_mean_size": 10.7}, "r²SCAN-D4 against ωB97M-V": {"on_each_member's_sign": {"agree": 3, "disagree": 0}, "on_each_pair's_order": {"agree": 3, "disagree": 0}, "mean_difference": 0.0733, "mean_absolute_difference_as_percent_of_the_mean_size": 4.6, "mean_absolute_difference_in_changes_between_members_as_percent_of_their_mean_size": 18.5}, "B2GP-PLYP-D3(BJ) against ωB97M-V": {"on_each_member's_sign": {"agree": 3, "disagree": 0}, "on_each_pair's_order": {"agree": 3, "disagree": 0}, "mean_difference": 0.117, "mean_absolute_difference_as_percent_of_the_mean_size": 4.8, "mean_absolute_difference_in_changes_between_members_as_percent_of_their_mean_size": 3.9}, "CCSD(T) against ωB97M-V": {"on_each_member's_sign": {"agree": 3, "disagree": 0}, "on_each_pair's_order": {"agree": 3, "disagree": 0}, "mean_difference": 0.02, "mean_absolute_difference_as_percent_of_the_mean_size": 0.8, "mean_absolute_difference_in_changes_between_members_as_percent_of_their_mean_size": 1.1}}}, {"quantity": "the threshold at 0 K of dissociative ionisation, in eV", "methods_and_checks": ["A threshold is the least energy that an electron has to bring for the parts at rest, with no barrier or resonance calculated, and a negative one means that the step gives out energy. Single points in PySCF, in a triple-zeta basis with diffuse functions (quadruple zeta for CCSD(T)), on ωB97X-D3(BJ) structures, with a shared spin–orbit shift and, unless the value is vertical, zero-point energy. A member may never have been made. Each ion has the lowest form that any start reached. Other isomers weren't searched for, and may lie lower. The check that follows covers only the members that are marked as within it. On 16 measured thresholds of dissociative ionisation (of halomethanes, three hydrides and three carbonyls), ωB97M-V is off by a mean of 0.25 eV (2.1%), which passes the limit of 3% that was set beforehand, as do its trends."], "members": [{"member": "e⁻ + GaEt → Ga⁺ + C2H5 + 2 e⁻", "ωB97M-V": 8.31, "PBE0-D3(BJ)": 8.36, "r²SCAN-D4": 8.37, "B2GP-PLYP-D3(BJ)": 8.35, "CCSD(T)": 8.41}, {"member": "e⁻ + GaHEt → GaH⁺ + C2H5 + 2 e⁻", "ωB97M-V": 9.67, "PBE0-D3(BJ)": 9.66, "r²SCAN-D4": 9.63, "B2GP-PLYP-D3(BJ)": 9.64, "CCSD(T)": 9.74}, {"member": "e⁻ + GaH2Et → GaH2⁺ + C2H5 + 2 e⁻", "ωB97M-V": 9.95, "PBE0-D3(BJ)": 9.93, "r²SCAN-D4": 9.9, "B2GP-PLYP-D3(BJ)": 9.94, "CCSD(T)": 10.05}], "agreement": {"margin": 0.05, "all methods": {"on_each_member's_sign": {"agree": 3, "disagree": 0}, "on_each_pair's_order": {"agree": 3, "disagree": 0}}, "PBE0-D3(BJ) against ωB97M-V": {"on_each_member's_sign": {"agree": 3, "disagree": 0}, "on_each_pair's_order": {"agree": 3, "disagree": 0}, "mean_difference": 0.00667, "mean_absolute_difference_as_percent_of_the_mean_size": 0.3, "mean_absolute_difference_in_changes_between_members_as_percent_of_their_mean_size": 4.3}, "r²SCAN-D4 against ωB97M-V": {"on_each_member's_sign": {"agree": 3, "disagree": 0}, "on_each_pair's_order": {"agree": 3, "disagree": 0}, "mean_difference": -0.01, "mean_absolute_difference_as_percent_of_the_mean_size": 0.5, "mean_absolute_difference_in_changes_between_members_as_percent_of_their_mean_size": 6.7}, "B2GP-PLYP-D3(BJ) against ωB97M-V": {"on_each_member's_sign": {"agree": 3, "disagree": 0}, "on_each_pair's_order": {"agree": 3, "disagree": 0}, "mean_difference": 0.0, "mean_absolute_difference_as_percent_of_the_mean_size": 0.3, "mean_absolute_difference_in_changes_between_members_as_percent_of_their_mean_size": 4.3}, "CCSD(T) against ωB97M-V": {"on_each_member's_sign": {"agree": 3, "disagree": 0}, "on_each_pair's_order": {"agree": 3, "disagree": 0}, "mean_difference": 0.09, "mean_absolute_difference_as_percent_of_the_mean_size": 1.0, "mean_absolute_difference_in_changes_between_members_as_percent_of_their_mean_size": 1.8}}}, {"quantity": "the threshold at 0 K of dissociative attachment, with the electron on what remains, in eV", "methods_and_checks": ["A threshold is the least energy that an electron has to bring for the parts at rest, with no barrier or resonance calculated, and a negative one means that the step gives out energy. Single points in PySCF, in a triple-zeta basis with diffuse functions (quadruple zeta for CCSD(T)), on ωB97X-D3(BJ) structures, with a shared spin–orbit shift and, unless the value is vertical, zero-point energy. A member may never have been made. Each ion has the lowest form that any start reached. Other isomers weren't searched for, and may lie lower. Thresholds of attachment aren't checked against measurements."], "members": [{"member": "e⁻ + GaEt → Ga⁻ + C2H5", "note": "One determinant may give only part of the spin–orbit lowering of the free Ga⁻, so thresholds that produce it may be too high.", "ωB97M-V": 2.22, "PBE0-D3(BJ)": 1.99, "r²SCAN-D4": 1.79, "B2GP-PLYP-D3(BJ)": 2.23, "CCSD(T)": 2.18}, {"member": "e⁻ + GaHEt → GaH⁻ + C2H5", "ωB97M-V": 1.17, "PBE0-D3(BJ)": 1.1, "r²SCAN-D4": 0.99, "B2GP-PLYP-D3(BJ)": 1.22, "CCSD(T)": 1.13}, {"member": "e⁻ + GaH2Et → GaH2⁻ + C2H5", "ωB97M-V": 1.81, "PBE0-D3(BJ)": 1.77, "r²SCAN-D4": 1.64, "B2GP-PLYP-D3(BJ)": 1.91, "CCSD(T)": 1.86}], "agreement": {"margin": 0.05, "all methods": {"on_each_member's_sign": {"agree": 3, "disagree": 0}, "on_each_pair's_order": {"agree": 3, "disagree": 0}}, "PBE0-D3(BJ) against ωB97M-V": {"on_each_member's_sign": {"agree": 3, "disagree": 0}, "on_each_pair's_order": {"agree": 3, "disagree": 0}, "mean_difference": -0.113, "mean_absolute_difference_as_percent_of_the_mean_size": 6.5, "mean_absolute_difference_in_changes_between_members_as_percent_of_their_mean_size": 18.1}, "r²SCAN-D4 against ωB97M-V": {"on_each_member's_sign": {"agree": 3, "disagree": 0}, "on_each_pair's_order": {"agree": 3, "disagree": 0}, "mean_difference": -0.26, "mean_absolute_difference_as_percent_of_the_mean_size": 15.0, "mean_absolute_difference_in_changes_between_members_as_percent_of_their_mean_size": 24.8}, "B2GP-PLYP-D3(BJ) against ωB97M-V": {"on_each_member's_sign": {"agree": 3, "disagree": 0}, "on_each_pair's_order": {"agree": 3, "disagree": 0}, "mean_difference": 0.0533, "mean_absolute_difference_as_percent_of_the_mean_size": 3.1, "mean_absolute_difference_in_changes_between_members_as_percent_of_their_mean_size": 8.6}, "CCSD(T) against ωB97M-V": {"on_each_member's_sign": {"agree": 3, "disagree": 0}, "on_each_pair's_order": {"agree": 3, "disagree": 0}, "mean_difference": -0.01, "mean_absolute_difference_as_percent_of_the_mean_size": 2.5, "mean_absolute_difference_in_changes_between_members_as_percent_of_their_mean_size": 8.6}}}]}